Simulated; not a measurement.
{"property": "adsorption energy", "adsorbate": "MoCl5", "adsorbate_name": "molybdenum pentachloride", "adsorbate_formula": "Cl5Mo", "surface": "θ-TaN(0001), with a full layer of NH in the places of the next N", "series": ["Adsorption of compounds of Mo on θ-TaN(0001), with a full layer of NH in the places of the next N, changing the ligands", "Adsorption of the compounds MCl5 on θ-TaN(0001), with a full layer of NH in the places of the next N, changing the central atom M", "Adsorption of MoCl5 on NHx-ended nitrides, changing the nitride"], "definition": "The energy of the slab with one adsorbate, less those of the relaxed clean slab and the free adsorbate, so that a negative one means binding. It has no zero-point, thermal or spin–orbit term.", "method": "Plane-wave PAW DFT, with a dipole correction and Gaussian smearing of 0.2 eV, extrapolated to none. r²SCAN+rVV10 relaxed the slabs at a cutoff of 570 eV with a shifted 2×2 mesh, and their energies are single points with a shifted 3×3 mesh. rev-vdW-DF2 and vdW-DF2 each relaxed the lowest structure and its references again, with no search of its own (so a looser form may be lower in it) and with the slab scaled to its own lattice, at 510 eV (570 for vdW-DF2). The free adsorbate is in a box, at Γ with 0.01 eV of smearing. The DFT code's cutoffs are the middle of a smooth edge, and its single points have its search for lower electronic states. Its runs with the adsorbate are spin-polarised, with a free moment.", "slab": "The slab was cut from the bulk crystal, with 7 atomic layers, and Ta outermost on both sides. The lowest 3 are held at the bulk's places. Its cell has 48 Ta, 48 N and 12 H, and one adsorbate on one side, which is 1.12 per nm².", "search": "The learned potential PET-MAD with D3 and another learned potential proposed poses from 208 starts and 48 further moves. DFT took a few steps in 10 trials, and went on to relax 4. The search was for the whole molecule, and didn't look for its reactions, whose products may lie much lower. Starts were put in contact, so a barrier may lie between the gas and a structure here.", "known_errors": "This sort of face wasn't checked against measurements. On others r²SCAN+rVV10 mostly bound small adsorbates too strongly, with mean errors of 23% for atoms, radicals and CO on bare metals, 31% for other molecules there and 41% on bare conducting compounds. Against the RPA on its own structures, on Cu, Ru, Mo and TiN, r²SCAN+rVV10 bound molecules more strongly by 0.42 eV on average (44%, in 38 cases), and atoms and radicals by 0.45 eV (12%, in 17). rev-vdW-DF2 did so by 21% and 13%. In 70 random cases, two searches that were at least as thorough as this one differed by over 0.05 eV in five (by up to 1.2 eV, or about 50%), and in a sixth only one of them found a minimum with the molecule whole. So a lower structure is missed in a few per cent or more. In 25 cases, 1.3 to 2 times the area moved the energy by 0.02 eV on average (1%), and 0.19 at most. On ten metallic faces two more held layers moved CO's and O's energies by 0.06 eV on average (2%), and by 0.13 at most.", "notes": ["θ-TaN has the structure of WC, and isn't the usual hexagonal phase, ε. Barrier films are mostly cubic or amorphous. The full, ordered layer is an idealised ending.", "Relaxed again without the adsorbate, the slab ended magnetic, and 0.07 eV below its first state in r²SCAN+rVV10, and the energies count from that lower one."], "doubts": ["Some of these results are doubtful; see the notes after them."], "adsorption_energy_eV": {"r²SCAN+rVV10": -2.09, "rev-vdW-DF2": -1.58, "vdW-DF2": -1.69}, "agreement": "The 3 functionals agree on the sign. They span 0.51 eV, or 24% of r²SCAN+rVV10's value.", "log10_of_the_desorption_rate_per_s": {"about": "Only an estimate, which takes the binding energy for the barrier. Its prefactor of 1e16 per second is assumed, and could be off by two or three powers of ten. Each 0.1 eV of error in the energy is about another, and r²SCAN+rVV10 mostly binds too strongly, so the true rate is probably higher, and may lie outside the range. A reaction may come first.", "150 °C": {"r²SCAN+rVV10": -9, "range_over_the_functionals": [-9, -3]}, "300 °C": {"r²SCAN+rVV10": -2, "range_over_the_functionals": [-2, 2]}}, "in_r²SCAN+rVV10": {"geometry": {"about": "A bond here is a distance within 0.4 Å of the sum of two covalent radii, or 0.3 Å with H.", "binding": "No atom of it is within bonding distance of the surface. It accepts 3 hydrogen bonds.", "hydrogen_bonds_ang": [{"surface N–H···Cl": 2.44}, {"surface N–H···Cl": 2.48}, {"surface N–H···Cl": 2.54}], "height_of_its_lowest_Cl_over_the_outermost_N_ang": 2.9, "its_most_changed_bonds_free_and_adsorbed_ang": {"Mo–Cl": [[2.306, 2.399], [2.307, 2.399], [2.222, 2.308], [2.235, 2.308]]}, "largest_move_in_the_slab_but_for_H_ang": {"N": 0.04}, "shortest_distance_to_its_periodic_images_ang": 5.48}, "parts_of_the_energy_eV": {"straining_the_slab": 0.1, "straining_the_adsorbate": 0.3, "between_its_periodic_images_without_the_slab": -0.01, "joining_the_two_in_those_shapes": -2.48}, "rVV10's_term_within_the_whole_eV": -0.52, "bader_charges_e": {"net_on_the_adsorbate's_atoms": -0.81, "at_its_closest_bonds_before_and_after": {"surface H (which had bonds to 1 N)": [0.35, 0.42], "adsorbate Cl (which had bonds to 1 Mo)": [-0.38, -0.54]}}, "dipole_of_the_free_adsorbate_debye": 0.6, "work_function_clean_and_covered_eV": [2.88, 5.75], "moments_muB": {"free_adsorbate": 1.0, "clean_slab": -0.63, "slab_with_the_adsorbate": 3.73, "of_which_on_the_adsorbate_by_hirshfeld": 1.94, "largest_on_an_atom_of_the_slab": {"Ta": 0.4}}, "vibrations": {"about": "Harmonic and unscaled. The slab is fixed. Modes against the surface are rough, and those under 100 cm⁻¹ aren't listed.", "free_per_cm": [442, 415, 394, 383, 321, 184, 177, 175, 147, 123], "adsorbed_per_cm": [444, 375, 336, 301, 270, 174, 158, 156, 145, 124], "change_of_zero_point_energy_on_adsorption_eV": 0.0}, "other_relaxed_structures": [{"binding": "Its Mo is bonded to 1 Ta of the surface; 2 of its Cl are each bonded to 1 Ta of the surface. It accepts 6 hydrogen bonds. Within the slab 3 Ta–N bonds opened.", "closest_bonds": ["adsorbate Mo (which had bonds to 5 Cl) to surface Ta (which had 6 N among its neighbours), 2.74 Å", "adsorbate Cl (which had bonds to 1 Mo) to surface Ta (which had 6 N among its neighbours), 2.57 Å"], "moment_muB": 1.78, "energy_from_the_same_zero_eV": -1.96}], "structure": {"about": "In Å, from the slab's nearest atom, with z along the outward normal.", "cell_ang": [[10.15, 0.0, 0.0], [-5.075, 8.79, 0.0], [0.0, 0.0, 32.0]], "adsorbate": ["Mo 2.53 0.02 2.63", "Cl 2.52 0.03 4.84", "Cl 3.95 1.91 2.24", "Cl 1.11 -1.87 2.25", "Cl 0.79 1.34 1.89", "Cl 4.28 -1.30 1.90"], "nearest_atoms_of_the_slab": ["H 0.00 0.00 0.00", "H 5.00 0.10 -0.01", "H 4.95 -2.85 0.00", "H 0.00 2.98 0.00", "H 2.58 1.62 -0.01", "H 2.45 -1.52 -0.01", "H 4.97 2.91 0.01", "H 0.04 -2.81 0.00", "N -0.04 0.02 -1.02", "N 5.04 0.08 -1.02", "N 2.51 1.54 -1.02", "N 5.01 -2.89 -1.01", "N 2.49 -1.43 -1.02", "N -0.05 2.97 -1.01", "H 2.47 -4.26 0.01", "N 5.02 2.97 -1.01", "N -0.03 -2.86 -1.01", "H 2.52 4.37 0.01", "H 7.59 -1.39 0.01", "H -2.63 1.51 0.01"]}}, "as_the_other_functionals_relaxed_it": {"rev-vdW-DF2": {"lattice_longer_by_percent": 0.3, "binding": "No atom of it is within bonding distance of the surface. It accepts 2 hydrogen bonds.", "distance_from_its_Mo_to_H_ang": 3.11}, "vdW-DF2": {"lattice_longer_by_percent": 2.7, "binding": "No atom of it is within bonding distance of the surface. It accepts 2 hydrogen bonds.", "distance_from_its_Mo_to_H_ang": 3.25}}, "orbital_levels_from_the_vacuum_eV": {"about": "An empty level within 1.2 eV of the vacuum is left out.", "r²SCAN+rVV10": {"free_adsorbate": {"highest_filled": -6.44, "lowest_empty": -5.95}}}, "notes_on_the_results": {"doubts": ["In r²SCAN+rVV10, the DFT code gave the warning unconfirmed_state for the slab with the adsorbate.", "In r²SCAN+rVV10, the DFT code gave the warning unconfirmed_state for the clean slab."]}, "runs_below": "They are those on the slab with its adsorbate, and any that ran out of memory. The references' had like inputs, and are left out with their warnings. The first steps were stopped after six on purpose, which the DFT code can call a failure.", "run_times": ["relaxations with a learned potential, and not DFT (114 atoms): 23 s on one shared H100.", "search for poses with the learned potential PET-MAD-S 1.6.0 and D3 (114 atoms): 950 s on 16 vCPUs (AMD EPYC).", "run in the DFT code that needed more memory, 11 runs: 435 to 5,077 s each on 8 vCPUs (AMD EPYC, Intel Xeon).", "r²SCAN+rVV10 first steps from several poses in the DFT code, 3 runs (114 atoms): 3,641 to 4,573 s each on 16 vCPUs (AMD EPYC, Intel Xeon).", "r²SCAN+rVV10 relaxation, 4 runs (114 atoms): 753 to 1,760 s each on 16 vCPUs (AMD EPYC, Intel Xeon).", "r²SCAN+rVV10 forces at displaced structures, for vibrations, in the DFT code (114 atoms): 8,997 s on 16 vCPUs (AMD EPYC).", "run in the DFT code that needed more memory, 2 runs: 9,061 to 13,352 s each on 16 vCPUs (Intel Xeon).", "r²SCAN+rVV10 single point (114 atoms): 6,264 s on 32 vCPUs (Intel Xeon).", "r²SCAN+rVV10 single point (114 atoms): 4,920 s on 16 vCPUs (Intel Xeon).", "rev-vdW-DF2 relaxation (114 atoms): 712 s on 8 vCPUs (Intel Xeon).", "rev-vdW-DF2 single point (114 atoms): 876 s on 16 vCPUs (Intel Xeon).", "vdW-DF2 relaxation (114 atoms): 722 s on 16 vCPUs (AMD EPYC).", "vdW-DF2 single point (114 atoms): 1,834 s on 16 vCPUs (Intel Xeon)."]}